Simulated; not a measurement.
{"formula": "Sr3Pd2Ga9", "space_group": "Immm", "property": "electric field gradients and quadrupole couplings", "method": {"name": "r²SCAN", "program": "our DFT code", "known_error": "In our tests on 74 crystals, 83 quadrupole couplings of various elements lay typically 10% from the measured ones, and within 25% four times in five, though small ones can be far off."}, "notes": ["The gradients are for atoms at rest. Vzz is the tensor's principal value of largest size. A coupling is the size of eQVzz/h, for the isotope's tabulated quadrupole moment Q (Stone, IAEA, INDC(NDS)-0833, 2021). A site's number counts its element's sites in the structure's order.", "The gradient at Pd is what is left of large parts that cancel. In our repeats of gradients over 0.3 × 10²¹ V/m² that passed our other checks, our DFT code's and VASP's sizes differed by over a quarter at 3 of 36 sites of Pd and 12 of 55 of Pt."], "caution": "Some of these results are doubtful; see the notes after them.", "values": {"sites": {"Sr1": {"Vzz_1e21_V_per_m2": -2.28, "asymmetry": 0.97, "isotope": "87Sr", "quadrupole_coupling_size_MHz": 16.8, "highest_NQR_line_MHz": 2.57}, "Sr2": {"Vzz_1e21_V_per_m2": 1.8, "asymmetry": 0.25, "isotope": "87Sr", "quadrupole_coupling_size_MHz": 13.3, "highest_NQR_line_MHz": 2.21}, "Pd": {"Vzz_1e21_V_per_m2": 3.02, "asymmetry": 0.57, "isotope": "105Pd", "quadrupole_coupling_size_MHz": 48.1, "highest_NQR_line_MHz": 13.7}, "Ga1": {"Vzz_1e21_V_per_m2": -2.56, "asymmetry": 0.26, "Vzz_axis": "along c", "isotope": "69Ga", "quadrupole_coupling_size_MHz": 10.6, "highest_NQR_line_MHz": 5.36}, "Ga2": {"Vzz_1e21_V_per_m2": 4.47, "asymmetry": 0.09, "Vzz_axis": "at 71° to its shortest bond (to Ga)", "isotope": "69Ga", "quadrupole_coupling_size_MHz": 18.5, "highest_NQR_line_MHz": 9.25}, "Ga3": {"Vzz_1e21_V_per_m2": 4.19, "asymmetry": 0.75, "Vzz_axis": "at 89° to its shortest bond (to Pd)", "isotope": "69Ga", "quadrupole_coupling_size_MHz": 17.3, "highest_NQR_line_MHz": 9.43}}}, "structure": {"cell": {"a": 4.391, "b": 9.994, "c": 12.828}, "sites": [["Sr", "2a", 0, 0, 0], ["Sr", "4i", 0, 0, 0.3099], ["Pd", "4h", 0, 0.2166, 0.5], ["Ga", "2d", 0.5, 0, 0.5], ["Ga", "8l", 0, 0.2799, 0.1284], ["Ga", "8l", 0, 0.3605, 0.3332]], "relaxed_in": "r²SCAN", "starting_structure": "a calculated one from the Alexandria database"}, "ground_state": {"method": "r²SCAN", "program": "our DFT code", "energy_above_hull_meV_per_atom": 64, "magnetic_order": "none"}, "notes_on_the_results": {"notes": ["At Ga1, a coarser mesh of k-points changes the gradient by 6%.", "By Löwdin's projections, Ga1's p orbital along the axis of Vzz holds 0.70 electrons, and the two across it 0.70 each on average; Ga2's p orbital along the axis of Vzz holds 0.63 electrons, and the two across it 0.75 each on average; Ga3's p orbital along the axis of Vzz holds 0.65 electrons, and the two across it 0.74 each on average. These counts move charge from anions to cations, so they compare only between sites with like neighbours, and to about 0.03 electron. In our tests an imbalance of under 0.2 electron followed the gradient poorly.", "At Sr1, Sr2 and Pd, a coarser mesh of k-points may change the gradient by up to a quarter, or by 0.04 × 10²¹ V/m² where it is small.", "Where the asymmetry is near 1, Vzz's sign and axis say little."]}, "run_times": {"this_property": ["Our DFT code, r²SCAN single point with electric field gradients, 2 runs (14 atoms): 13 s (324 k-points) and 14 s (675 k-points) on 16 vCPUs.", "Our DFT code, r²SCAN single point (14 atoms, 324 k-points): 23 s on 16 vCPUs (Intel Xeon).", "Together these used 13 vCPU-minutes."]}}